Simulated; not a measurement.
{"formula": "SnTeSe", "space_group": "Pnma", "property": "Mössbauer parameters", "of": {"nucleus": "119Sn"}, "method": {"name": "r²SCAN+rVV10", "program": "dft", "known_error": "In our tests its isomer shifts missed 27 measured ones by 0.12 mm/s on average, and its splittings were typically a quarter off, and too large for tin(II)."}, "notes": ["The parameters are for atoms at rest. Velocities are for the γ ray of 23.87 keV. The splitting has the sign of eQVzz, for the excited level's tabulated quadrupole moment Q of −132 mb (Stone, IAEA, INDC(NDS)-0833, 2021).", "The isomer shift is against CaSnO₃ or SnO₂, from the density at the nucleus by a straight line that is fitted to the measured shifts of 27 sites. How well it ranks similar crystals hasn't been tested.", "Spin–orbit coupling is left out, which can move the gradients at and beside Sn and Te. In our tests it moved some heavy elements' by next to nothing, and Bi's in Bi₂Se₃ by over half."], "structure": {"cell": {"a": 16.053, "b": 4.051, "c": 5.883}, "sites": [["Sn", "4c", 0.186, 0.25, 0.1432], ["Te", "4c", 0.4586, 0.25, 0.6414], ["Se", "4c", 0.1972, 0.25, 0.6793]], "relaxed_in": "r²SCAN+rVV10", "starting_structure": "a calculated one from the Alexandria database"}, "values": {"sites": {"Sn": {"isomer_shift_mm_per_s": 2.77, "quadrupole_splitting_mm_per_s": -0.69, "Vzz_1e21_V_per_m2": 7.57, "asymmetry": 0.79, "Vzz_axis": "at 21° to its shortest bond (to Se)"}}}, "ground_state": {"method": "r²SCAN+rVV10", "program": "dft", "energy_above_hull_meV_per_atom": 85, "magnetic_order": "none"}, "notes_on_the_results": {"notes": ["By Löwdin's projections, Sn's valence shell holds 1.65 s and 2.00 p electrons, of which the p orbital along the axis of Vzz holds 0.61 electrons, and the two across it 0.69 each on average. These counts move charge from anions to cations, so they compare only between sites with like neighbours, and to about 0.03 electron. In our tests an imbalance of under 0.2 electron followed the gradient poorly. In a few test crystals an s electron was worth about +3.6 mm/s of shift, and a p electron −0.4."]}, "run_times": {"this_property": ["r²SCAN+rVV10 single point with electric field gradients, 2 runs (12 atoms): 15 s (252 k-points) and 19 s (480 k-points) on 16 vCPUs (AMD EPYC).", "r²SCAN+rVV10 single point (12 atoms, 252 k-points): 20 s on 16 vCPUs (AMD EPYC).", "Together these used 14 vCPU-minutes."]}}